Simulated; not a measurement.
{"formula": "Co2CuGe", "space_group": "I4/mmm", "property": "magnetocrystalline anisotropy and orbital moments", "method": {"name": "r²SCAN with spin–orbit coupling, in the projected form, by second variation, summed by tetrahedra", "program": "dft", "known_error": "On 20 ferromagnetic metals in our tests, given their measured structures and orders, it had the measured easy direction for 16 and the anisotropy constant within a factor of two for 10, but another order can reverse its sign. r²SCAN has no unique form for spins that can tilt. On 60 random magnets with small cells, in the DFT code but with smearing, older PAW data and coarser k-meshes, the spin–orbit part in its multicollinear form, which we trust less, differed from the projected form's by a median of 21%, and had the other sign for 6. In the projected form, second variation came within 10% of self-consistent runs for 56 of the 58 of those that had both."}, "notes": ["In the calculated order, spins are opposed in all of the Co–Co pairs at 2.77 Å and in none at 2.96 Å. The real crystal's pattern can be another.", "The remaining notes are on the crystal's structure and ground state.", "r²SCAN puts the magnetic metals Cr, Fe and Co too low in energy beside many of their compounds, so one that has been made can seem unstable, most of all where that element is among its competing phases.", "r²SCAN can give a metal moments that are too large, or that the real one lacks, and can choose the wrong order."], "values": {"anisotropy_constant_MJ_per_m3": 2.53, "anisotropy_energy_meV_per_magnetic_atom": 0.36, "easy_axis": "c", "direction_is_clear_of_the_k_point_error": true, "orbital_moments_μB": {"spins along c": {"Co": 0.077}, "spins along a": {"Co": 0.054}}}, "structure": {"cell": {"a": 3.92, "c": 5.914}, "sites": [["Co", "4d", 0, 0.5, 0.25], ["Cu", "2a", 0, 0, 0], ["Ge", "2b", 0, 0, 0.5]], "relaxed_in": "r²SCAN", "starting_structure": "a calculated one from the Alexandria database"}, "ground_state": {"method": "r²SCAN", "program": "dft", "energy_above_hull_meV_per_atom": 113, "magnetic_order": "antiferromagnetic"}, "notes_on_the_results": {"notes": ["Spin–orbit coupling is added to the collinear state by second variation. In r²SCAN the spin moments within atomic spheres are Co ±1.19 μB.", "The easy axis is c. Spins at right angles to it, along a, cost 0.359 meV per magnetic atom more, so K = 2.53 MJ/m³, to within about 0.04 from the k-points and how they are summed.", "In meV per magnetic atom, the energy along a less that along c is made of +0.353 from spin–orbit coupling in second variation with smearing, −0.004 from removing the smearing and +0.010 from the dipolar fields between the atoms (without a sample's shape). Half the change in each element's spin–orbit energy is Co +0.412, Cu −0.064, Ge +0.001. That splits what two elements cause together equally between them, and would add up to the first part if second order were exact.", "Orbital moments are means over a site's atoms, projected on orthogonalised (Löwdin) atomic orbitals, in second variation, and positive where parallel to the atom's spin.", "The dipolar part is summed over the spin density of the run without spin–orbit coupling. It leaves out each atom's field on itself, taking an atom to be all the points that lie nearest to it. With touching spheres as the atoms, it would be +0.009 meV per magnetic atom, in place of +0.010.", "In its projected form, r²SCAN sees the spin density only along the direction that is being tested, so a tilt of the spins away from that direction has no exchange field.", "By the DFT code's own check, the state without spin–orbit coupling may be unstable. No lower one was sought, and it could have another anisotropy.", "The finest k-mesh has 4,000 points. The directions' energies are summed on it by tetrahedra, which have no smearing but converge more slowly with the k-mesh. The density, the spin and orbital moments and the elements' shares have a Gaussian smearing of 0.1 eV. The PAW data and the cutoff, of 561 eV, are the defaults of the DFT code.", "The anisotropy is for 0 K, and includes the dipolar energy. We haven't tested the orbital moments against measurements. The anisotropy belongs to the distorted crystal, and can be quite different in space group Fm-3m, with which the relaxation began.", "The remaining notes are on the crystal's structure and ground state.", "The crystal's relaxation began in space group Fm-3m with 4 atoms in the primitive cell, and didn't keep that symmetry."]}, "run_times": {"this_property": ["r²SCAN single point (8 atoms, 500 k-points, spin-polarised): 47 s on 4 vCPUs (Intel Xeon).", "NumPy and SciPy, dipolar sum over the spin density: 6 s on 4 vCPUs (Intel Xeon).", "r²SCAN single point with force-theorem magnetic anisotropy, continued from the converged state (8 atoms, 500 k-points, 4,000-point k-mesh for the non-self-consistent bands, spin-polarised): 4.6 min on 4 vCPUs (Intel Xeon).", "Together these used 22 vCPU-minutes."]}}